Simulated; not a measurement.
{"formula": "Na2Re3S6", "space_group": "C2/c", "property": "orbital make-up of the electronic states", "method": {"name": "r²SCAN, with Löwdin's projections of the states", "program": "our DFT code", "known_error": "In our tests on 61 crystals, our DFT code and VASP agreed within 0.05 eV on a centre and 1 point on a share nine times in ten, but another choice of orbitals often changes a share by 10 to 60% of itself, and typically moves a centre by 0.1 eV, or by 0.3 for an early metal's d and 0.7 for a metal's p."}, "notes": ["Our DFT code projects the states on free atoms' orbitals, made orthogonal by Löwdin's method, and our own script averages over energy, so counts and shares are approximate.", "A shell's centre is the mean energy of the middle 80% of its filled states, over all its element's atoms, and its marks are the means around their 10% and 90% points. Its count includes its share of the bonds, so a formally empty shell has one too.", "Energies are from the valence-band top, and states are counted down to −12 eV, or −17 for S 3p. A shell may have gaps between its marks, so its centre is a mean and needn't be a level. Weight in a distant band can pull a mark far out, and the centre too.", "The shares of the highest filled and the lowest empty state are means over any states that are degenerate with them. Those within 0.3 eV can differ, since a flatter band nearby can outweigh that state.", "The rest of the states lies in shells that aren't named, such as most elements' outer s, or in no orbital, as between the atoms. Most metals' empty p shells aren't projected on, so their neighbours' counts and shares take in part of that weight.", "These states are calculated without spin–orbit coupling, which would split Re 5d.", "The remaining notes are on the crystal's structure and ground state.", "The gap in r²SCAN is typically 20 to 30% too narrow, by our tests."], "structure": {"cell": {"a": 15.911, "b": 9.674, "c": 11.563, "beta": 93.12}, "sites": [["Na", "4e", 0, 0.089, 0.25], ["Na", "4e", 0, 0.7163, 0.25], ["Na", "8f", 0.1262, 0.2634, 0.0037], ["Re", "8f", 0.1566, 0.3562, 0.468], ["Re", "8f", 0.2024, 0.1075, 0.4118], ["Re", "8f", 0.2021, 0.1798, 0.6299], ["S", "8f", 0.0331, 0.499, 0.4237], ["S", "8f", 0.0727, 0.1553, 0.5081], ["S", "8f", 0.1345, 0.0891, 0.8021], ["S", "8f", 0.1625, 0.2799, 0.2694], ["S", "8f", 0.1628, 0.4129, 0.6695], ["S", "8f", 0.2523, 0.4554, 0.9316]], "relaxed_in": "r²SCAN", "starting_structure": "a measured one from the Crystallography Open Database"}, "values": {"filled_shells": {"Re 5d": {"electrons_per_atom": 5.5, "centre_eV": -3.4, "lower_mark_eV": -6.2, "upper_mark_eV": -0.9}, "S 3p": {"electrons_per_atom": 4.6, "centre_eV": -3.32, "lower_mark_eV": -6.0, "upper_mark_eV": -0.8}}, "shares_within_0.3_eV_of_the_valence_band_top_percent": {"S 3p": 79, "Re 5d": 18, "the rest": 3}, "shares_within_0.3_eV_of_the_conduction_band_bottom_percent": {"Re 5d": 61, "S 3p": 30, "the rest": 10}, "shares_of_the_highest_filled_state_percent": {"S 3p": 82, "Re 5d": 15, "the rest": 3}, "shares_of_the_lowest_empty_state_percent": {"Re 5d": 57, "S 3p": 32, "the rest": 11}}, "ground_state": {"method": "r²SCAN", "program": "our DFT code", "energy_above_hull_meV_per_atom": 0, "magnetic_order": "none"}, "run_times": {"this_property": ["Our DFT code, r²SCAN single point with density of states (44 atoms, 3×3×3 k-mesh, 245-point k-mesh for the density of states): 4.2 min on 16 vCPUs (Intel Xeon)."]}}